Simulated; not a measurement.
{"formula": "Pb2CuO2IBr", "space_group": "Cm", "property": "refractive index and optical absorption", "method": {"name": "r²SCAN+rVV10 by independent particles, moved to HSE06's gap, without excitons, local fields, phonons or spin–orbit coupling", "program": "dft", "known_error": "We have no test on magnets, and in our tests on 54 other crystals with direct gaps over 1.2 eV, it missed the refractive index measured below the gap by 3% on average."}, "notes": ["Spin–orbit coupling, which is left out, may change the gap and this spectrum.", "The onsets share the error of HSE06's gap. In our tests on nine magnetic oxides of copper, HSE06's gap was always wider than the measured one, by 1.4 eV on average.", "The remaining notes are on the crystal's structure and ground state.", "r²SCAN binds monovalent Cu in oxides too weakly against divalent Cu and the metal, by about 0.1 eV for each Cu atom in our test against measurement. So it makes Cu₂O unstable against CuO and Cu, though the real one is stable. r²SCAN binds monovalent Cu in halides too weakly against divalent Cu and the metal, by 0.3 to 0.5 eV for each Cu atom in our tests against measurement. So it makes the real CuCl, CuBr and CuI unstable, and halides with less Cu too stable.", "The ground state's two gaps alone don't show whether spin–orbit coupling has inverted the bands.", "Without a U, the gap in r²SCAN+rVV10 of a compound with moments on an open d shell can be several times too narrow.", "With spin–orbit coupling a gap in r²SCAN+rVV10 is usually too narrow, unless the bands are inverted, so it needn't be nearer the real one than the gap without.", "r²SCAN+rVV10 can choose the wrong magnetic order, or give one to a crystal that really has none."], "caution": "The crystal's structure or ground state is in some doubt; see the notes after the results.", "structure": {"cell": {"a": 11.743, "b": 3.9, "c": 7.964, "beta": 122.03}, "sites": [["Pb", "2a", 0, 0, 0], ["Pb", "2a", 0.3867, 0, 0.5522], ["Cu", "2a", 0.1922, 0, 0.7701], ["O", "2a", 0.0153, 0, 0.7169], ["O", "2a", 0.3713, 0, 0.8322], ["I", "2a", 0.7632, 0, 0.0932], ["Br", "2a", 0.6312, 0, 0.4853]], "relaxed_in": "r²SCAN+rVV10", "starting_structure": "a calculated one from the Open Quantum Materials Database"}, "values": {"refractive_index_at_long_wavelengths": 2.55, "electronic_permittivity": 6.51, "refractive_index_at_589_nm": 3.03, "refractive_index_at_589_nm_by_polarisation": {"at 48° from b": 2.63, "at 25° from a": 3.03, "at 43° from c": 3.38}, "birefringence_at_long_wavelengths": 0.26, "birefringence_at_589_nm": 0.753, "abbe_number": null, "onset_of_direct_absorption_at_1_per_μm_eV": 1.84, "onset_above_band_gap_eV": 0.37, "onset_of_direct_absorption_at_10_per_μm_eV": 1.91, "direct_absorption_at_589_nm_per_μm": 13, "efficiency_of_an_ideal_solar_cell_0.5_μm_thick_by_direct_absorption_percent": 19.7}, "ground_state": {"method": "r²SCAN+rVV10", "program": "dft", "energy_above_hull_meV_per_atom": 43, "magnetic_order": "antiferromagnetic"}, "notes_on_the_results": {"notes": ["Every transition is moved up by 1.10 eV, which makes the least direct gap 1.84 eV, as in HSE06. The band gap in HSE06 is 1.47 eV, and without phonons nothing is absorbed between the two.", "The transition across r²SCAN+rVV10's least direct gap is weak: its Kane energy 2|p|²/m is 0.07 eV, as a mean over polarisations. No transition at that point up to 3.0 eV higher has a mean Kane energy of 1 eV. But absorption is strong just above that gap, so the transition across the least direct gap doesn't describe the edge.", "The polarisations' onsets lie close together: their spread, from where one reaches 1 per μm to where all do, is 0.05 eV.", "Up to 9 eV, the mean ε₂, smoothed by 0.1 eV, has peaks of 4.3 at 2.2 eV, 2.6 at 3.1 eV and 7.9 at 6.0 eV.", "Light of 589 nm lies above the direct gap, so the index there is the real part of a complex one, which we haven't tested and which can change fast with the wavelength. The mean index doesn't rise from 656 nm to 486, where it is 3.30 and 2.31, so it has no Abbe number.", "Sunlight (AM1.5G) offers 30.2 mA/cm² above the band gap of 1.47 eV, of which a film 500 nm thick on a mirror, with no reflection at its front, absorbs 18.5 by direct transitions. With only the radiative loss of a perfect absorber with that gap, a film's efficiency would be 19.7%. With so indirect a gap a real film also absorbs with a phonon's help, as silicon does, and could be far more efficient. That is as uncertain as the absorption near the edge.", "The shift exceeds the gap that it corrects, so the strength of the absorption near the edge is uncertain. Where that absorption is strong, the index is uncertain too, even at long wavelengths. In a magnet one shift for all transitions is crude, and those within an ion's own shell, which colour many such crystals, are missing. Its magnetic order, with its orbitals, has less symmetry than the given structure, and so adds to any difference between polarisations. Domains, or warmth, would average that part out. Local fields would lower the index and the absorption most for light polarised perpendicular to its layers. In our tests on four layered semiconductors, that index less the one within the layers was 0.2 to 0.6 too high, so a large birefringence may be half the real one, and a small one many times too small or of the wrong sign. With Pb, spin–orbit coupling could lower the edge by anything from almost nothing to about 1.2 eV, and no value from this spectrum is corrected for that. If p, d or f levels of Pb and I form a band edge, spin–orbit coupling mixes them, which can brighten a weak or forbidden transition, though not one that parity forbids.", "The remaining notes are on the crystal's structure and ground state.", "In its magnetic order, a distortion strains the crystal by up to 1.8% and shifts atoms by up to 0.08 Å, which is averaged out in the structure that is given."]}, "run_times": {"this_property": ["HSE06 single point with band energies (14 atoms, 36 k-points, bands at 10 k-points, spin-polarised): 2.1 min on 16 vCPUs (Intel Xeon).", "r²SCAN+rVV10 single point with independent-particle optics (14 atoms, 320 k-points, 160-point k-mesh for the optics, 142 bands, k·p interpolation between the k-points, spin-polarised): 4.5 min on 16 vCPUs (Intel Xeon).", "r²SCAN+rVV10 single point with independent-particle optics (14 atoms, 320 k-points, 1 k-point for the optics, 21 empty bands, spin-polarised): 4.3 min on 16 vCPUs (Intel Xeon).", "Together these used 2.9 vCPU-hours."]}}